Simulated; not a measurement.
{"formula": "Fe5B2P", "space_group": "I4/mcm", "property": "orbital make-up of the electronic states", "method": {"name": "r²SCAN, with Löwdin's projections of the states", "program": "our DFT code", "known_error": "In our tests on 61 crystals, our DFT code and VASP agreed within 0.05 eV on a centre and 1 point on a share nine times in ten, but another choice of orbitals often changes a share by 10 to 60% of itself, and typically moves a centre by 0.1 eV, or by 0.3 for an early metal's d and 0.7 for a metal's p."}, "notes": ["Our DFT code projects the states on free atoms' orbitals, made orthogonal by Löwdin's method, and our own script averages over energy, so counts and shares are approximate.", "A shell's centre is the mean energy of the middle 80% of its filled states, over all its element's atoms, and its marks are the means around their 10% and 90% points. Its count includes its share of the bonds, so a formally empty shell has one too.", "Energies are from the Fermi level, and states are counted down to −12 eV, or −17 for B 2p and P 3p. A shell may have gaps between its marks, so its centre is a mean and needn't be a level. Weight in a distant band can pull a mark far out, and the centre too.", "Densities of states are of both spins, and are converged to about 5%, except beside narrow peaks and in dips. Those at the Fermi level are averaged over about 0.1 eV, so beside a steep edge they take in its tail.", "The rest of the states lies in shells that aren't named, such as most elements' outer s, or in no orbital, as between the atoms. Most metals' empty p shells aren't projected on, so their neighbours' counts and shares take in part of that weight.", "The remaining notes are on the crystal's structure and ground state.", "r²SCAN can give a metal moments that are too large, or that the real one lacks, and can choose the wrong order."], "values": {"filled_shells": {"Fe 3d": {"electrons_per_atom": 6.8, "centre_eV": -3.11, "lower_mark_eV": -5.8, "upper_mark_eV": -1.1}, "B 2p": {"electrons_per_atom": 2.8, "centre_eV": -5.18, "lower_mark_eV": -9.0, "upper_mark_eV": -1.9}, "P 3p": {"electrons_per_atom": 3.8, "centre_eV": -6.0, "lower_mark_eV": -8.0, "upper_mark_eV": -2.7}}, "states_at_the_fermi_level_per_eV_per_atom": 0.57, "mean_states_per_eV_per_atom_in_ranges_from_the_fermi_level": {"−1.5 to 0 eV": 0.49, "−0.3 to 0 eV": 0.56, "0 to 0.3 eV": 0.51, "0 to 1.5 eV": 0.71}, "shares_at_the_fermi_level_percent": {"Fe 3d": 83, "B 2p": 7, "P 3p": 4, "the rest": 5}, "states_at_the_fermi_level_per_eV_per_atom_of_its_element": {"Fe 3d": 0.76, "B 2p": 0.16, "P 3p": 0.19}}, "structure": {"cell": {"a": 5.491, "c": 10.279}, "sites": [["Fe", "4c", 0, 0, 0], ["Fe", "16l", 0.1705, 0.6705, 0.1389], ["B", "8h", 0.3837, 0.8837, 0], ["P", "4a", 0, 0, 0.25]], "relaxed_in": "r²SCAN", "starting_structure": "a measured one from the Crystallography Open Database"}, "ground_state": {"method": "r²SCAN", "program": "our DFT code", "energy_above_hull_meV_per_atom": 0, "magnetic_order": "ferromagnetic"}, "notes_on_the_results": {"notes": ["Within 1.5 eV of the Fermi level the density of states, per eV and atom and averaged over about 0.1 eV, is highest (1.04) at the upper end of that range. Within 1.5 eV of the Fermi level it is lowest (0.36) at −0.85 eV."]}, "run_times": {"this_property": ["Our DFT code, r²SCAN single point with density of states (16 atoms, 8×8×8 k-mesh, 14×14×14 k-mesh for the density of states, spin-polarised): 57 s on 16 vCPUs (AMD EPYC)."]}}